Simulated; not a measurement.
{"series": "Guests put into the same voids of amorphous Ta₇₅Si₂₅, in which only the guest changes", "guest": "Au", "host": "amorphous Ta₇₅Si₂₅", "what": "One extra Au atom, put in turn into each cell's roomiest void and the roomiest that lies 4.5 Å or more from that, and the lowest way that was found out of the place in which it comes to rest. That can be the site of a host atom, which it has pushed away. These are single hops, often uphill or with neighbours moving too, and not a path across the film.", "method": "Plane-wave PAW DFT in our DFT code, in neutral cells at the host's own lattice, with a Gaussian smearing of 0.1 eV and no vibrational terms. r²SCAN relaxed the atoms to about 0.025 eV/Å, and ran climbing-image elastic bands to 0.06, at the one k-point (¼, ¼, ¼) and without the program's default test that a top has only one unstable direction. Its energies are single points with a search for lower electronic states, on a shifted 2×2×2 mesh, with a smooth cutoff centred on 510 eV, and are extrapolated to no smearing. PBEsol and RPBE have the same structures, scaled to the host's volume in that functional, with no relaxation or search of their own, so a very low barrier can come out negative. They start from r²SCAN's state, or for a foreign guest from V to Ni afresh, with a moment on it.", "search": "The learned potential PET-MAD-S 1.6 let the guest fall, up to six times, to any lower state that it found within 2 Å or behind a barrier under 0.3 eV. It then pulled it in up to 16 directions until it rested in a well 2 Å or more away, and relaxed up to six of those paths. r²SCAN ran up to four of the lowest. From r²SCAN's start, another learned potential then made bands to up to 32 points around the guest, and r²SCAN ran up to three of the lowest. Where r²SCAN met a lower start, both searches proposed again from there, for up to six rounds in all. r²SCAN's lowest band from the last start that moves the guest 1.8 Å or more is given, with any that ends in a well preferred. In 1 of the voids a like guest's result pointed to a much lower path or site, so its path, or its whole structure with this guest in its place, was tried too, with more rounds from any lower start. ", "definitions": "The solution energy is the cell's with the guest, less the host's and that of an atom of the guest's element. Where the host relaxed to a lower state once the guest was taken out, that state is the reference (host_settled_by_eV). The barrier is the path's top over its start, and the top over the element is the sum of those two. Any settling of the glass along the path counts in its top and end. An element's reference is its crystal, relaxed in each functional: face-centred cubic Au. A rate is (kT/h) exp(−barrier/kT), with that prefactor assumed, for a guest that is already at the start. It ignores the hop back, and so is no rate of diffusion. Neighbours lie within 0.45 Å of the sum of the two covalent radii. Charges and volumes are Bader's, and are null where the program warned of unstable basins at or beside the guest, and for Be, whose charges proved erratic. Moments are Hirshfeld's, and in a host that is otherwise no magnet a small one on the cell alone may be an artefact. atoms_near lists those within 3.6 Å of the guest, by their x, y and z from it in Å. band is at the one k-point, and gives each image's distance of the guest from its start in Å, and its energy in eV. Of the other bands, an unfinished one was usually stopped as too high, so its top is no saddle, and one to no well ends under 0.05 eV below its top. band's_warnings are the program's own codes. estimated_change_at_a_relaxed_volume_eV comes from the pressures and the bulk modulus, and isn't included in any value.", "lab_check": "This missed its check. It rests on three loose measurements of Cu's activation energy, with a mark of 25% on average. The last probably includes the energy of solution, and our mean top over the element is 58% under it. We found no value that we could use for amorphous Ta–N, Ta–Si–N, Ti–Si–N, W–N or a carbide. In 32 scored cases in metallic glasses the same barrier was on average 53% off, and too low in all. So these single hops' barriers and rates shouldn't be taken for those of long-range diffusion. No solution energy was checked.", "known_errors": "Sites differ, so in nitrides and carbides a case's mean solution energy has a standard error of about 0.24 eV (34% of its typical size), and its mean barrier one of 0.23 eV (18%). In other hosts those are 0.16 eV (26%) and 0.18 eV (16%). A missed path leaves a barrier too high, and a missed site leaves a solution energy too high and usually its barrier too low. A settling of the glass that no run exposed counts as binding, and leaves a solution energy too low. The later rounds of the search lowered the first round's top by over 0.1 eV in 161 of 791 voids. In 5% of hops the motion across the top is chiefly the host's, so the barrier of the guest's own step may differ. In 15 cases, a search twice as hard from another seed moved 90 solution energies by a mean of 0.24 eV (31% of their mean size): 22 down and 14 up by over 0.1 eV, and at worst by 2.0. It moved 88 barriers by a mean of 0.29 eV (22% of their mean size): 22 down and 24 up by over 0.1 eV, and at worst by 2.5. It moved those 15 cases' mean barriers by a mean of 0.16 eV (12% of their mean size). Going from the one k-point to the mesh moved 1309 barriers of voids and vacancies by a mean of 0.05 eV (5% of their mean size), and a 3×3×3 mesh then moved 16 voids' barriers by a mean of 0.02 eV (1% of their mean size). VASP's r²SCAN, on the same structures, differed from 23 barriers by a mean of 0.005 eV (0.5% of their mean size). The test of a top's order left 13 voids' barriers unchanged, 12 of them in metallic glasses. Three more, in trial cells of nitrides, gave no comparison, as the repeat found a lower start. No larger cell was tried.", "the_host": {"cells": "3 periodic cells with no surface, chosen from four or five for a low energy and no strong Bragg peak, though so small a cell can be partly ordered or demixed. Learned potentials quenched them from the melt (NEP89, under 1 GPa, at about 4 and 60 K/ps). The learned PET-MAD-S 1.6 annealed each briefly and kept whichever of 770 or more local disturbances, swaps of unlike atoms among them, lowered it, and r²SCAN relaxed it to about zero stress. Such a glass can still settle further, and a deposited film can be more porous, less pure or crystalline.", "atoms_in_a_cell": {"Si": 25, "Ta": 75}, "in_r²SCAN_without_spin": {"density_g_cm3": 13.92, "one_cell's_rough_bulk_modulus_GPa": 210, "states_at_the_Fermi_level_per_eV_and_atom": 0.59, "mean_Bader_charges_e": {"Si": -1.31, "Ta": 0.44}}}, "over_the_voids": {"solution_energy_eV": {"count": 6, "mean": {"r²SCAN": 1.4, "PBEsol": 1.24, "RPBE": 1.34}, "r²SCAN's_range": [1.07, 1.66], "r²SCAN's_standard_error": 0.09, "methods'_agreement_beyond_0.05_eV": {"on_each_member's_sign": {"agree": 6, "disagree": 0}, "on_each_pair's_order": {"agree": 13, "disagree": 1, "too_close_to_tell": 1}}}, "barrier_eV": {"count": 6, "mean": {"r²SCAN": 1.18, "PBEsol": 1.13, "RPBE": 1.06}, "r²SCAN's_range": [0.34, 2.84], "r²SCAN's_standard_error": 0.35, "methods'_agreement_beyond_0.05_eV": {"on_each_member's_sign": {"agree": 6, "disagree": 0}, "on_each_pair's_order": {"agree": 13, "disagree": 0, "too_close_to_tell": 2}}}, "top_over_the_element_eV": {"count": 6, "mean": {"r²SCAN": 2.58, "PBEsol": 2.37, "RPBE": 2.4}, "r²SCAN's_range": [1.9, 3.91], "r²SCAN's_standard_error": 0.29, "methods'_agreement_beyond_0.05_eV": {"on_each_member's_sign": {"agree": 6, "disagree": 0}, "on_each_pair's_order": {"agree": 14, "disagree": 1}}}}, "voids": [{"cell": 1, "took_the_site_of_a_host_atom": "Ta", "solution_energy_eV": {"r²SCAN": 1.42, "PBEsol": 1.18, "RPBE": 1.32}, "barrier_eV": {"r²SCAN": 1.12, "PBEsol": 1.11, "RPBE": 1.03}, "top_over_the_element_eV": {"r²SCAN": 2.53, "PBEsol": 2.29, "RPBE": 2.35}, "end_over_start_eV": {"r²SCAN": -0.43, "PBEsol": -0.3, "RPBE": -0.45}, "log10_of_the_hop's_rate_per_s": {"100 °C": {"r²SCAN": -2.2, "PBEsol": -2.1, "RPBE": -1.0, "spread": 1.2}, "400 °C": {"r²SCAN": 4.8, "PBEsol": 4.8, "RPBE": 5.5, "spread": 0.7}}, "in_r²SCAN": {"start's_distance_from_the_void_Å": 3.4, "at_the_start": {"neighbours": {"Si": {"count": 1, "shortest_Å": 2.52, "mean_Å": 2.52}, "Ta": {"count": 10, "shortest_Å": 2.62, "mean_Å": 2.98}}, "charge_e": -1.54, "volume_Å³": 21.7, "moment_μB": 0.0, "atoms_near": "Si 1.44 -1.80 1.04; Ta -1.22 2.05 1.09; Ta -0.68 -2.54 -0.77; Ta 2.64 0.00 -0.79; Ta 0.71 2.36 -1.42; Ta 0.61 -0.71 -2.71; Ta -1.72 -0.74 2.22; Ta 0.90 0.45 2.89; Si -1.87 -0.87 -2.42; Ta 1.64 2.49 1.16; Ta -3.29 -0.08 -0.36; Ta -2.02 1.76 -2.20"}, "host_atoms_displaced_over_1_Å_at_the_start": {"Ta": 2}, "rise_in_the_cell's_pressure_on_insertion_GPa": 2.3, "estimated_change_at_a_relaxed_volume_eV": {"solution_energy": -0.13, "barrier": -0.05}, "at_the_top": {"neighbours": {"Si": {"count": 1, "shortest_Å": 2.76, "mean_Å": 2.76}, "Ta": {"count": 9, "shortest_Å": 2.53, "mean_Å": 2.9}}, "charge_e": -1.44, "volume_Å³": 21.7, "moment_μB": 0.0, "atoms_near": "Ta 0.75 -2.39 0.41; Ta 0.01 1.48 2.07; Ta -1.41 0.95 -2.03; Ta 1.50 2.17 -0.46; Si -0.91 -1.81 -1.88; Ta -2.68 -0.96 -0.11; Ta -1.13 -1.27 2.50; Ta 1.56 -1.60 -2.15; Ta 3.18 -0.72 0.02; Si 1.15 1.19 -3.05; Ta 1.52 -0.76 3.07"}, "moving_most_across_the_top": "the guest", "at_the_end": {"neighbours": {"Ta": {"count": 10, "shortest_Å": 2.65, "mean_Å": 2.84}}, "charge_e": -1.6, "volume_Å³": 20.9, "moment_μB": 0.0}, "jump_Å": 4.31, "neighbours_left_behind": 8, "other_atoms_that_moved_over_1_Å": ["Ta 2.0", "Ta 1.7", "Ta 1.6"], "band": [[0.0, 0.0], [0.1, 0.45], [0.2, 1.04], [0.6, 0.95], [0.8, 0.9], [1.2, 1.2], [1.9, 1.03], [2.9, 0.96], [3.5, 0.56], [3.8, 0.13], [4.3, -0.3]], "other_bands'_tops_eV": ["1.20", "1.24", "1.91 (unfinished)", "1.91 (unfinished)", "3.25 (unfinished)"], "moved_with_spin": false, "rise_in_the_cell's_pressure_from_start_to_top_GPa": 0.4}}, {"cell": 1, "solution_energy_eV": {"r²SCAN": 1.66, "PBEsol": 1.46, "RPBE": 1.53}, "barrier_eV": {"r²SCAN": 1.08, "PBEsol": 1.04, "RPBE": 0.98}, "top_over_the_element_eV": {"r²SCAN": 2.74, "PBEsol": 2.5, "RPBE": 2.51}, "end_over_start_eV": {"r²SCAN": -0.13, "PBEsol": -0.15, "RPBE": -0.05}, "log10_of_the_hop's_rate_per_s": {"100 °C": {"r²SCAN": -1.7, "PBEsol": -1.2, "RPBE": -0.4, "spread": 1.3}, "400 °C": {"r²SCAN": 5.1, "PBEsol": 5.3, "RPBE": 5.8, "spread": 0.7}}, "in_r²SCAN": {"start's_distance_from_the_void_Å": 0.9, "at_the_start": {"neighbours": {"Si": {"count": 3, "shortest_Å": 2.34, "mean_Å": 2.5}, "Ta": {"count": 7, "shortest_Å": 2.6, "mean_Å": 2.83}}, "charge_e": -1.66, "volume_Å³": 20.4, "moment_μB": 0.0, "atoms_near": "Si 0.84 1.27 1.78; Si -0.20 -1.97 -1.54; Ta -1.55 -1.90 0.87; Si -2.59 0.54 -0.17; Ta 1.79 0.20 -1.98; Ta -0.27 2.70 -0.30; Ta 2.62 -0.80 0.75; Ta -1.22 0.20 -2.67; Ta 0.53 -1.15 2.67; Ta -1.85 0.83 2.28; Ta 2.55 2.49 0.14"}, "host_atoms_displaced_over_1_Å_at_the_start": {}, "rise_in_the_cell's_pressure_on_insertion_GPa": 2.3, "estimated_change_at_a_relaxed_volume_eV": {"solution_energy": -0.14, "barrier": -0.06}, "at_the_top": {"neighbours": {"Si": {"count": 2, "shortest_Å": 2.37, "mean_Å": 2.44}, "Ta": {"count": 6, "shortest_Å": 2.58, "mean_Å": 2.73}}, "charge_e": -1.53, "volume_Å³": 20.6, "moment_μB": 0.0, "atoms_near": "Si -1.46 -0.89 -1.64; Si 0.01 2.20 1.22; Ta 2.28 0.46 1.11; Ta 0.85 1.48 -1.97; Ta -2.42 -0.56 0.84; Ta 0.33 -2.66 -0.09; Ta -0.36 0.20 2.83; Ta 1.97 -1.12 -2.05; Si 2.77 -2.03 0.42"}, "moving_most_across_the_top": "the guest", "at_the_end": {"neighbours": {"Si": {"count": 2, "shortest_Å": 2.52, "mean_Å": 2.69}, "Ta": {"count": 9, "shortest_Å": 2.63, "mean_Å": 2.87}}, "charge_e": -1.43, "volume_Å³": 20.1, "moment_μB": 0.0}, "jump_Å": 2.56, "neighbours_left_behind": 5, "other_atoms_that_moved_over_1_Å": ["Ta 1.3"], "band": [[0.0, 0.0], [0.1, 0.14], [0.3, 0.28], [0.6, 0.5], [1.1, 0.79], [1.5, 1.1], [1.9, 0.65], [2.2, 0.27], [2.3, 0.15], [2.4, 0.07], [2.6, 0.03]], "other_bands'_tops_eV": ["1.10", "1.13", "1.38 (unfinished)", "2.00 (unfinished)", "2.15 (unfinished)"], "moved_with_spin": false, "rise_in_the_cell's_pressure_from_start_to_top_GPa": 0.46}}, {"cell": 2, "solution_energy_eV": {"r²SCAN": 1.5, "PBEsol": 1.33, "RPBE": 1.4}, "barrier_eV": {"r²SCAN": 0.84, "PBEsol": 0.81, "RPBE": 0.77}, "top_over_the_element_eV": {"r²SCAN": 2.34, "PBEsol": 2.14, "RPBE": 2.17}, "end_over_start_eV": {"r²SCAN": -0.23, "PBEsol": -0.12, "RPBE": -0.15}, "log10_of_the_hop's_rate_per_s": {"100 °C": {"r²SCAN": 1.6, "PBEsol": 2.0, "RPBE": 2.4, "spread": 0.8}, "400 °C": {"r²SCAN": 6.9, "PBEsol": 7.1, "RPBE": 7.4, "spread": 0.5}}, "host_settled_by_eV": {"r²SCAN": 0.08}, "in_r²SCAN": {"start's_distance_from_the_void_Å": 0.6, "at_the_start": {"neighbours": {"Si": {"count": 3, "shortest_Å": 2.35, "mean_Å": 2.45}, "Ta": {"count": 7, "shortest_Å": 2.61, "mean_Å": 2.95}}, "charge_e": -1.51, "volume_Å³": 20.4, "moment_μB": 0.0, "atoms_near": "Si 1.84 -0.03 -1.46; Si -2.40 0.44 0.47; Si 0.68 2.06 1.26; Ta -1.31 -2.26 -0.05; Ta -1.16 1.94 -1.53; Ta 2.24 -0.11 1.61; Ta -1.08 -0.24 2.72; Si 0.60 -2.26 1.93; Ta -0.03 -1.48 -2.73; Ta 1.66 -2.60 -0.55; Ta 1.76 2.66 -1.11"}, "host_atoms_displaced_over_1_Å_at_the_start": {}, "rise_in_the_cell's_pressure_on_insertion_GPa": 2.27, "estimated_change_at_a_relaxed_volume_eV": {"solution_energy": -0.14, "barrier": -0.02}, "at_the_top": {"neighbours": {"Si": {"count": 3, "shortest_Å": 2.4, "mean_Å": 2.49}, "Ta": {"count": 7, "shortest_Å": 2.57, "mean_Å": 2.89}}, "charge_e": -1.61, "volume_Å³": 20.7, "moment_μB": 0.0, "atoms_near": "Si 0.64 2.31 -0.05; Si 1.12 -1.03 -1.97; Ta 2.09 -1.24 0.82; Si -2.53 -0.44 -0.34; Ta -1.33 -1.22 1.98; Ta -1.20 0.66 -2.33; Ta -1.84 1.85 0.85; Ta 0.57 0.89 2.93; Ta 1.58 1.63 -2.20; Ta -1.22 -2.84 -0.91; Si 0.44 -3.25 1.15"}, "moving_most_across_the_top": "Si, 2.4 Å from the guest", "at_the_end": {"neighbours": {"Si": {"count": 2, "shortest_Å": 2.59, "mean_Å": 2.72}, "Ta": {"count": 9, "shortest_Å": 2.63, "mean_Å": 2.93}}, "charge_e": -1.37, "volume_Å³": 21.2, "moment_μB": 0.0}, "jump_Å": 2.17, "neighbours_left_behind": 4, "other_atoms_that_moved_over_1_Å": ["Si 2.5"], "band": [[0.0, 0.0], [0.3, 0.22], [0.7, 0.59], [1.0, 0.75], [1.2, 0.81], [1.5, 0.63], [2.0, 0.03], [2.2, -0.27]], "other_bands'_tops_eV": ["0.81", "1.68", "1.76 (unfinished)", "1.87 (unfinished)"], "moved_with_spin": false, "rise_in_the_cell's_pressure_from_start_to_top_GPa": 0.14}}, {"cell": 2, "took_the_site_of_a_host_atom": "Si", "doubts": ["Some of these results are doubtful; see the notes after them."], "solution_energy_eV": {"r²SCAN": 1.07, "PBEsol": 1.02, "RPBE": 1.06}, "barrier_eV": {"r²SCAN": 2.84, "PBEsol": 2.63, "RPBE": 2.54}, "top_over_the_element_eV": {"r²SCAN": 3.91, "PBEsol": 3.65, "RPBE": 3.59}, "end_over_start_eV": {"r²SCAN": 2.81, "PBEsol": 2.61, "RPBE": 2.53}, "log10_of_the_hop's_rate_per_s": {"100 °C": {"r²SCAN": -25.5, "PBEsol": -22.6, "RPBE": -21.4, "spread": 4.1}, "400 °C": {"r²SCAN": -8.1, "PBEsol": -6.5, "RPBE": -5.9, "spread": 2.2}}, "in_r²SCAN": {"start's_distance_from_the_void_Å": 1.7, "at_the_start": {"neighbours": {"Ta": {"count": 9, "shortest_Å": 2.6, "mean_Å": 2.81}}, "charge_e": -1.58, "volume_Å³": 21.7, "moment_μB": 0.0, "atoms_near": "Ta 1.99 0.48 -1.60; Ta -0.93 -1.92 1.53; Ta -1.95 1.75 0.83; Ta 1.21 2.22 1.15; Ta -2.28 -0.99 -1.26; Ta 2.35 -1.56 0.54; Ta 0.16 -2.79 -0.99; Ta 0.09 2.63 -1.37; Ta 0.28 0.33 2.95; Si -2.40 1.66 -1.74; Si -3.22 -0.52 1.26; Si 0.85 -1.25 -3.26"}, "host_atoms_displaced_over_1_Å_at_the_start": {"Si": 3}, "rise_in_the_cell's_pressure_on_insertion_GPa": 2.33, "estimated_change_at_a_relaxed_volume_eV": {"solution_energy": -0.14, "barrier": -0.05}, "at_the_top": {"neighbours": {"Si": {"count": 1, "shortest_Å": 2.5, "mean_Å": 2.5}, "Ta": {"count": 8, "shortest_Å": 2.6, "mean_Å": 2.86}}, "charge_e": -1.45, "volume_Å³": 21.3, "moment_μB": 0.0, "atoms_near": "Si 1.38 1.49 1.46; Ta 1.73 -1.41 -1.34; Ta -2.41 -0.96 0.30; Ta -0.44 0.95 -2.46; Ta -1.14 1.19 2.24; Ta -0.23 -1.50 2.40; Ta -0.28 2.83 -0.01; Si 2.64 -0.47 1.66; Ta -1.17 -2.04 -2.17; Ta 3.08 0.99 -0.60"}, "moving_most_across_the_top": "the guest", "at_the_end": {"neighbours": {"Si": {"count": 2, "shortest_Å": 2.49, "mean_Å": 2.61}, "Ta": {"count": 9, "shortest_Å": 2.64, "mean_Å": 2.94}}, "charge_e": -1.45, "volume_Å³": 21.5, "moment_μB": 0.0}, "jump_Å": 2.51, "neighbours_left_behind": 3, "other_atoms_that_moved_over_1_Å": ["Ta 1.6", "Ta 1.2", "Si 1.0"], "band": [[0.0, 0.0], [0.3, 0.43], [0.6, 1.18], [1.1, 1.83], [1.4, 2.07], [1.6, 2.25], [1.8, 2.62], [2.0, 2.68], [2.5, 2.59], [2.5, 2.63], [2.5, 2.63]], "band's_warnings": ["neb_end_point"], "other_bands'_tops_eV": ["2.68", "3.85", "2.96 (unfinished)", "3.06 (unfinished)", "3.44 (unfinished)", "3.98 (unfinished)"], "proposed_paths_that_gave_no_band": 1, "moved_with_spin": false, "rise_in_the_cell's_pressure_from_start_to_top_GPa": 0.36}, "notes_on_the_results": {"doubts": ["The end lies under 0.05 eV below the top, on the band or in the single points, so the guest may fall straight back."]}}, {"cell": 3, "solution_energy_eV": {"r²SCAN": 1.56, "PBEsol": 1.43, "RPBE": 1.59}, "barrier_eV": {"r²SCAN": 0.34, "PBEsol": 0.39, "RPBE": 0.34}, "top_over_the_element_eV": {"r²SCAN": 1.9, "PBEsol": 1.82, "RPBE": 1.94}, "end_over_start_eV": {"r²SCAN": -1.06, "PBEsol": -1.03, "RPBE": -1.06}, "log10_of_the_hop's_rate_per_s": {"100 °C": {"r²SCAN": 8.4, "PBEsol": 7.7, "RPBE": 8.3, "spread": 0.7}, "400 °C": {"r²SCAN": 10.6, "PBEsol": 10.3, "RPBE": 10.6, "spread": 0.3}}, "in_r²SCAN": {"start's_distance_from_the_void_Å": 1.0, "at_the_start": {"neighbours": {"Ta": {"count": 8, "shortest_Å": 2.52, "mean_Å": 2.71}}, "charge_e": -1.77, "volume_Å³": 21.6, "moment_μB": 0.0, "atoms_near": "Ta 1.44 -2.05 0.23; Ta -2.35 -1.08 -0.01; Ta 1.05 2.35 0.56; Ta -1.17 1.78 -1.65; Ta 1.10 0.08 2.47; Ta -1.69 1.46 1.67; Ta -0.40 -1.00 -2.60; Ta 2.10 0.43 -2.05; Si 3.04 0.43 0.45; Ta -0.87 -2.74 2.04"}, "host_atoms_displaced_over_1_Å_at_the_start": {"Ta": 1}, "rise_in_the_cell's_pressure_on_insertion_GPa": 2.32, "estimated_change_at_a_relaxed_volume_eV": {"solution_energy": -0.14, "barrier": -0.05}, "at_the_top": {"neighbours": {"Ta": {"count": 8, "shortest_Å": 2.49, "mean_Å": 2.84}}, "charge_e": -1.47, "volume_Å³": 23.0, "moment_μB": 0.0, "atoms_near": "Ta -1.79 -1.70 -0.31; Ta -0.40 1.57 -2.13; Ta 1.73 -0.18 2.05; Ta 1.83 -1.94 -0.34; Ta 1.73 2.06 0.14; Ta -1.27 2.34 0.71; Ta 0.27 -1.13 -3.03; Si -2.08 -0.43 -2.58; Ta -3.26 1.06 -0.73"}, "moving_most_across_the_top": "the guest", "at_the_end": {"neighbours": {"Ta": {"count": 10, "shortest_Å": 2.58, "mean_Å": 2.86}}, "charge_e": -1.67, "volume_Å³": 21.5, "moment_μB": 0.0}, "jump_Å": 2.41, "neighbours_left_behind": 3, "other_atoms_that_moved_over_1_Å": [], "band": [[0.0, 0.0], [0.1, 0.49], [0.3, 0.38], [0.8], [1.4, -0.07], [2.0, -0.89], [2.2, -1.08], [2.3, -0.98], [2.3, -0.92], [2.4, -0.97], [2.4, -1.06]], "band's_warnings": ["neb_end_point"], "other_bands'_tops_eV": ["0.54", "0.54", "1.36", "1.52 (unfinished)", "1.67 (unfinished)"], "moved_with_spin": false, "rise_in_the_cell's_pressure_from_start_to_top_GPa": 0.35}}, {"cell": 3, "solution_energy_eV": {"r²SCAN": 1.2, "PBEsol": 1.02, "RPBE": 1.16}, "barrier_eV": {"r²SCAN": 0.87, "PBEsol": 0.8, "RPBE": 0.7}, "top_over_the_element_eV": {"r²SCAN": 2.07, "PBEsol": 1.82, "RPBE": 1.86}, "end_over_start_eV": {"r²SCAN": -0.73, "PBEsol": -0.67, "RPBE": -0.69}, "log10_of_the_hop's_rate_per_s": {"100 °C": {"r²SCAN": 1.1, "PBEsol": 2.1, "RPBE": 3.4, "spread": 2.3}, "400 °C": {"r²SCAN": 6.6, "PBEsol": 7.2, "RPBE": 7.9, "spread": 1.3}}, "in_r²SCAN": {"start's_distance_from_the_void_Å": 0.8, "at_the_start": {"neighbours": {"Si": {"count": 2, "shortest_Å": 2.41, "mean_Å": 2.43}, "Ta": {"count": 8, "shortest_Å": 2.63, "mean_Å": 2.79}}, "charge_e": -1.82, "volume_Å³": 20.6, "moment_μB": 0.0, "atoms_near": "Si 2.12 -0.83 0.79; Si 0.14 0.58 -2.37; Ta -0.19 -2.25 1.35; Ta 1.27 1.97 1.18; Ta -1.43 2.13 -0.64; Ta -1.81 -1.10 -1.83; Ta 1.19 -2.11 -1.50; Ta -2.66 -0.66 0.87; Ta -0.93 0.90 2.59; Ta 2.60 0.44 -1.45"}, "host_atoms_displaced_over_1_Å_at_the_start": {"Ta": 1}, "rise_in_the_cell's_pressure_on_insertion_GPa": 2.32, "estimated_change_at_a_relaxed_volume_eV": {"solution_energy": -0.14, "barrier": -0.01}, "at_the_top": {"neighbours": {"Si": {"count": 1, "shortest_Å": 2.8, "mean_Å": 2.8}, "Ta": {"count": 9, "shortest_Å": 2.57, "mean_Å": 2.91}}, "charge_e": -1.37, "volume_Å³": 21.5, "moment_μB": 0.0, "atoms_near": "Ta -1.84 -1.62 -0.79; Ta -1.50 1.87 1.11; Ta 2.65 0.17 -0.26; Si 1.30 -1.23 -2.14; Ta 0.13 2.55 -1.21; Ta 1.19 0.65 2.48; Ta 1.01 -2.75 -0.22; Ta -2.03 0.78 -2.17; Ta -0.04 -2.17 2.44; Si 2.39 -1.54 1.68; Ta -2.52 -0.78 2.17; Si 0.85 3.09 1.23"}, "moving_most_across_the_top": "Si, 2.8 Å from the guest", "at_the_end": {"neighbours": {"Si": {"count": 1, "shortest_Å": 2.53, "mean_Å": 2.53}, "Ta": {"count": 9, "shortest_Å": 2.65, "mean_Å": 2.79}}, "charge_e": -1.7, "volume_Å³": 21.1, "moment_μB": 0.0}, "jump_Å": 2.27, "neighbours_left_behind": 4, "other_atoms_that_moved_over_1_Å": ["Si 2.6", "Ta 1.3"], "band": [[0.0, 0.0], [0.1, 0.1], [0.2, 0.45], [0.3, 0.73], [0.6, 0.64], [0.8, 0.51], [1.1, 0.71], [1.4, 0.88], [1.7, 0.51], [2.1, -0.39], [2.3, -0.79]], "other_bands'_tops_eV": ["0.88", "1.83 (unfinished)", "3.00 (unfinished)"], "moved_with_spin": false, "rise_in_the_cell's_pressure_from_start_to_top_GPa": 0.06}}], "run_times": ["a search for paths on the learned potential PET-MAD-S 1.6 (101 atoms): 4,739 s on 16 vCPUs (AMD EPYC).", "r²SCAN relaxations and elastic bands in our DFT code, for a guest in a void, 16 runs (101 atoms): 41 to 188 s each on one H100.", "searches for saddles and their ends with a learned potential, and not DFT, 7 runs (101 atoms): 34 to 134 s each on one shared H100.", "searches for lower electronic states, and single points in r²SCAN, PBEsol and RPBE, in our DFT code, 8 runs (100 to 101 atoms): 52 to 189 s each on one H100.", "a search for paths on the learned potential PET-MAD-S 1.6, 2 runs (101 atoms): 1,702 to 2,163 s each on 4 vCPUs (AMD EPYC).", "r²SCAN relaxation of an element's crystal in our DFT code (1 atoms): 7 s on 8 vCPUs (AMD EPYC).", "PBEsol relaxation of an element's crystal in our DFT code (1 atoms): 7 s on 8 vCPUs (AMD EPYC).", "RPBE relaxation of an element's crystal in our DFT code (1 atoms): 7 s on 8 vCPUs (AMD EPYC).", "searches for lower electronic states, and single points in r²SCAN, PBEsol and RPBE, in our DFT code, 2 runs (100 atoms): 44 to 47 s each on one H200."]}